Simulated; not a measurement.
{"formula": "TaVRhIr", "space_group": "I-4m2", "property": "electric field gradients and quadrupole couplings", "method": {"name": "r²SCAN", "program": "dft", "known_error": "These runs use the DFT code's usual PAW data, as the ground state did."}, "notes": ["The gradients are for atoms at rest. Vzz is the tensor's principal value of largest size. A coupling is the size of eQVzz/h, for the isotope's tabulated quadrupole moment Q (Stone, IAEA, INDC(NDS)-0833, 2021).", "Spin–orbit coupling is left out, which can move the gradients at and beside Ta and Ir. In our tests it moved some heavy elements' by next to nothing, and Bi's in Bi₂Se₃ by over half.", "The gradients are those of the magnetic state, whose order, uneven filling of the orbitals or slight distortion can give a site a gradient or an asymmetry that the structure's symmetry forbids. Where it makes a site's atoms differ, the largest is given. An NQR line leaves out the hyperfine field of that order, which would split it.", "The remaining notes are on the crystal's structure and ground state.", "r²SCAN can give a metal moments that are too large, or that the real one lacks, and can choose the wrong order."], "caution": "Some of these results are doubtful; see the notes after them.", "values": {"sites": {"Ta": {"Vzz_1e21_V_per_m2": -3.44, "asymmetry": 0.3, "isotope": "181Ta", "quadrupole_coupling_size_MHz": 264, "highest_NQR_line_MHz": 56.0}, "V": {"Vzz_1e21_V_per_m2": -0.38, "asymmetry": 0.83, "isotope": "51V", "quadrupole_coupling_size_MHz": 0.482, "highest_NQR_line_MHz": 0.096}, "Rh": {"Vzz_1e21_V_per_m2": 2.85, "asymmetry": 0.06}, "Ir": {"Vzz_1e21_V_per_m2": 1.15, "asymmetry": 0.62, "Vzz_axis": "along c", "isotope": "191Ir", "quadrupole_coupling_size_MHz": 22.7, "highest_NQR_line_MHz": 12.0}}}, "structure": {"cell": {"a": 4, "c": 7.423}, "sites": [["Ta", "2a", 0, 0, 0], ["V", "2b", 0, 0, 0.5], ["Rh", "2c", 0, 0.5, 0.25], ["Ir", "2d", 0, 0.5, 0.75]], "relaxed_in": "r²SCAN", "starting_structure": "a calculated one from the Alexandria database"}, "ground_state": {"method": "r²SCAN", "program": "dft", "energy_above_hull_meV_per_atom": 44, "magnetic_order": "antiferromagnetic"}, "notes_on_the_results": {"notes": ["At Ir, a coarser mesh of k-points changes the gradient by 8%.", "By Löwdin's projections in the DFT code, Ir's d orbitals hold 7.93 electrons, and dxy + dx²−y² − (dxz + dyz)/2 − dz² is +0.02, with z along the axis of Vzz. These counts move charge from anions to cations, so they compare only between sites with like neighbours, and to about 0.03 electron. A positive imbalance makes Vzz more positive, but uneven p orbitals, which aren't counted, often outweigh it.", "The gradient at Ir is less sure than the known error says.", "At Ta, V and Rh, a coarser mesh of k-points may change the gradient by up to a quarter, or by 0.04 × 10²¹ V/m² where it is small.", "Where the asymmetry is near 1, Vzz's sign and axis say little.", "The remaining notes are on the crystal's structure and ground state.", "In its magnetic order, a distortion strains the crystal by up to 0.4%, which is averaged out in the structure that is given."]}, "run_times": {"this_property": ["r²SCAN single point with electric field gradients (8 atoms, 3,600 k-points, spin-polarised): 3.4 min on 16 vCPUs (Intel Xeon).", "r²SCAN single point with electric field gradients on a coarser k-mesh as a check (8 atoms, 1,728 k-points, spin-polarised): 58 s on 16 vCPUs (Intel Xeon).", "r²SCAN single point (8 atoms, 720 k-points, spin-polarised): 53 s on 16 vCPUs (AMD EPYC).", "Together these used 84 vCPU-minutes."]}}